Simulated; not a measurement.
{"formula": "CrB", "space_group": "Cmcm", "property": "relaxed structure and ground state", "method": {"name": "RPBE", "program": "dft", "in_general": "The crystal is relaxed with density functional theory in a plane-wave PAW code, using RPBE, a GGA functional, with spin. DFT starts from a learned potential's guess (PET-MAD or PET-OMat) where that lies near the starting structure, and from the starting structure too where the guess goes far. A few collinear magnetic orders are tried wherever a moment survives, and the relaxation keeps the starting symmetry unless such an order lowers it. All this is at 0 K, for perfectly ordered crystals, without zero-point energy, spin–orbit coupling, a Hubbard U or long-range dispersion forces."}, "values": {"volume_Å3_per_atom": 8.5, "density_g_per_cm3": 6.14, "formation_energy_eV_per_atom": -0.502, "band_gap_eV": 0.0, "magnetic_order": "none"}, "structure": {"cell": {"a": 2.944, "b": 7.88, "c": 2.931}, "sites": [["Cr", "4c", 0, 0.1451, 0.25], ["B", "4c", 0, 0.4354, 0.25]], "relaxed_in": "RPBE", "starting_structure": "a measured one from the Crystallography Open Database", "before_relaxation": {"space_group": "Cmcm", "cell": {"a": 2.969, "b": 7.858, "c": 2.932}, "sites": [["Cr", "4c", 0, 0.1445, 0.25], ["B", "4c", 0, 0.435, 0.25]]}}, "measured": ["Measured at an unlisted temperature: a = 2.969 Å, b = 7.858 Å and c = 2.932 Å (Wyckoff, Crystal Structures, volume 1, 1963; COD 9008948). The relaxed volume is 0.6% smaller. In the measured cell, the relaxed fractional coordinates put every atom within 0.01 Å of its measured place."], "notes_on_the_results": {"notes": ["Relaxed CrB: space group Cmcm, 4 atoms in the primitive cell, 8.50 Å³ per atom, 6.14 g/cm³", "Neighbours: Cr has 7 B (4 at 2.17, 2 at 2.21 and 1 at 2.29 Å) and 10 Cr at 2.65 to 2.94 Å. B has 2 B at 1.78 Å (110° apart) and 7 Cr (4 at 2.17, 2 at 2.21 and 1 at 2.29 Å).", "Formation energy: −0.502 eV per atom, from antiferromagnetic bcc Cr (space group Im-3m) and α-rhombohedral B (space group R-3m).", "Magnetism: no moments. No lower state came from starting with parallel or opposed spins.", "Band gap (RPBE): none, so it is a metal. The density of states at the Fermi level, averaged over about 0.1 eV, is 0.70 per eV per atom."]}, "run_times": {"this_calculation": ["RPBE single point, 21 runs: from 4 s (4 atoms, 270 k-points, spin-polarised) to 11 s (8 atoms, 486 k-points, spin-polarised, light settings) on 4 vCPUs (AMD EPYC), summing to 2.5 min.", "RPBE single point (8 atoms, 486 k-points, spin-polarised, light settings): 6 s on 16 vCPUs (AMD EPYC).", "RPBE relaxation (4 atoms, 1,200 k-points, 7 steps): 9 s on 4 vCPUs (AMD EPYC).", "RPBE relaxation, 3 runs: from 8 s (4 atoms, 6,318 k-points, 7 steps) to 20 s (8 atoms, 486 k-points, spin-polarised, 10 steps) on 16 vCPUs, summing to 39 s.", "RPBE single point with band energies (4 atoms, 1,350 k-points, bands at 876 k-points): 15 s on 4 vCPUs (AMD EPYC).", "Together these used 24 vCPU-minutes."]}}